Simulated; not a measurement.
{"formula": "Ti2NbRu", "space_group": "P4/mmm", "property": "optical response and colour of a metal", "method": {"name": "r²SCAN", "program": "dft", "known_error": "In our tests on 21 metals, its reflectance near 633 nm missed the measured one by 4 percentage points in the median, but by 19 to 28 in copper, TiN and AuAl₂, and in an earlier test by 38 in VN."}, "notes": ["The spectrum is that of independent particles, without local fields or spin–orbit coupling. The free electrons' damping isn't calculated, but taken as 0.1 eV. The transitions between bands are smeared by 0.1 eV, and their lifetimes, which would smooth peaks and dips, are left out.", "A reflectance is a flat surface's at normal incidence, and the colour is that of its mirror reflection in daylight. They and ε are means over polarisations. The film is free-standing and has that mean ε, and the sunlight is AM1.5G. The sphere is far smaller than the wavelength, and a value for a range is a mean over photon energy. The dip is the lowest clear local minimum from 390 to 750 nm, and its place is only rough.", "The lowest plasmon is taken as the first energy at which ε₁ rises through zero with an ε₂ under 2, or under 5 if that zero is sharp. The strongest peak of energy loss can lie far higher. Over 8 eV ε₁ often grazes zero, so the plasmon can be many eV wide, and another zero could have counted. Its energy hasn't been tested against measurement."], "structure": {"cell": {"a": 3.073, "c": 6.756}, "sites": [["Ti", "2g", 0, 0, 0.2759], ["Nb", "1c", 0.5, 0.5, 0], ["Ru", "1d", 0.5, 0.5, 0.5]], "relaxed_in": "r²SCAN", "starting_structure": "a calculated one from the Alexandria database"}, "values": {"unscreened_plasma_energy_of_free_electrons_eV": 5.08, "least_unscreened_plasma_energy_over_polarisations_eV": 3.62, "polarisation_of_plasmon_and_onset": "across c", "lowest_plasmon_eV": 10.46, "interband_onset_eV": null, "reflectance_percent": {"450 nm": 59, "550 nm": 56, "633 nm": 55, "650 nm": 56}, "permittivity_at_633_nm": {"ε1": 5.6, "ε2": 24}, "dip_in_reflectance": {"wavelength_nm": 580, "reflectance_percent": 54}, "interband_ε2": {"0.5 eV": 67, "0.75 eV": 56, "1 eV": 40, "1.25 eV": 31, "1.5 eV": 27, "2 eV": 24, "3 eV": 22, "5 eV": 11}, "colour_CIELAB": {"L*": 80, "a*": -1, "b*": -3, "C*": 3}, "sunlight_absorbed_by_an_opaque_piece_percent": 39, "daylight_through_a_10_nm_film_percent": 15, "width_of_hyperbolic_range_eV": 0.0, "absorption_of_a_small_sphere_in_water_um2_per_um3": {"400 to 700 nm": 9.6, "700 to 1350 nm": 4.3}, "mean_interband_ε2_from_800_to_2500_nm": 42}, "ground_state": {"method": "r²SCAN", "program": "dft", "energy_above_hull_meV_per_atom": 37, "magnetic_order": "none"}, "notes_on_the_results": {"notes": ["The free electrons' plasma energy is 5.08 eV (5.7 across c and 3.6 along c). The plasmon is given for light polarised across c, where the crystal conducts best. That polarisation's ε₁ first rises through zero at 1.95 eV, but with an ε₂ of 22 that is too damped to count as a plasmon. The lowest zero that is sharp, or has little loss, is the plasmon at 10.46 eV.", "Up to 8 eV, the mean ε₂ of the transitions between bands has a local peak of 32 at 2.4 eV. For light polarised across c, the ε₂ of the transitions between bands is already over 1 at 0.3 eV, the lowest energy that is looked at, so no onset is given. A clear window, in which it stays under 1 just above the plasmon, is looked for only where the plasmon lies under 5 eV.", "The absorption of a small sphere of it in water has no strong, clear peak between 0.5 and 5 eV, but rises to 35 μm² per μm³ by 5 eV. The sphere's plasmon needs ε₁ near −3.5 and a small ε₂.", "From 1.08 eV to 1.95 eV, ε₁ is negative for one polarisation and positive for another, and that is the widest of several such stretches. But to count as hyperbolic it has to be larger in size than ε₂ in both, and no such range is 0.05 eV wide. Within that stretch it comes nearest at 1.34 eV, where ε is −8.0 + 31i across c and 7.1 + 28i along c."]}, "run_times": {"this_property": ["r²SCAN single point with independent-particle optics (4 atoms, 968 k-points, 484-point k-mesh for the optics, 68 bands, k·p interpolation between the k-points): 45 s on 4 vCPUs (AMD EPYC)."]}}